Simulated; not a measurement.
{"material": "amorphous SiO₂/largely crystalline HfO₂ with an oxide layer of 50% Dy and 50% Nb", "family": "dipole layers between amorphous silica and largely crystalline hafnia", "design": {"dopant": "Dy", "codopant": "Nb", "share": 50}, "added_cations_1e14_per_cm2": {"Dy": 3.63, "Nb": 3.63}, "method": "Learned potentials made this structure. NEP89 quenched the two films, and PET-MAD relaxed them, and then, with every mass set to 25 u, melted the middle of the stack at 5000 K, held it at 3200 K for 4.5 ps, cooled it to 1400 K in 9 ps and then to 100 K, and relaxed it. r²SCAN in our DFT code at 500 eV (PAW, Γ point, dipole correction) then relaxed it for up to 12 steps, towards 0.12 eV/Å. Atoms tagged 0 stayed where the potentials put them, and those tagged 2 moved as one body. The undoped stacks' and crystalline oxides' values were calculated beforehand in our DFT code, with the same PAW files. A threshold shift is the vacuum step of a blank, which is the same stack with a layer of HfO₂, less this stack's. The learned potential is poor for open 4f shells, so it melted Y in place of Dy, and only the DFT relaxation tells the two apart. There Dy is trivalent, with its 4f electrons held in the core, so their levels are left out of the gap.", "check_against_measurements": "This method missed its check: for six elements, differences between mean shifts were 0.32 V off, where 0.25 was allowed and predicting no change gives 0.44. That supports a large change's direction, and not its size. The other quantities are unchecked. Measured with Dy alone, in other stacks: about −0.25 V from a 1 nm cap, of which an unknown share reached the interface (Van Elshocht et al., Journal of Vacuum Science and Technology B 27, 209, 2009). No measured shift was compared for Nb.", "limits": "There is no silicon channel, gate metal or fixed charge, and the layer was put at the interface by hand. The potentials have no explicit long-range electrostatics. PET-MAD's energies favour large dipoles more than r²SCAN's do, so it probably exaggerates differences between layers. The slab's free faces can set its gap. The melt's height is fixed by an assumed volume for each oxide, which the added thickness mostly repeats.", "note": "This is one small glass. Its step scatters from glass to glass by 0.6 to 1.2 V, depending on the layer, so only the mean of many is a prediction. A state's shares are as our DFT code divides it among the atoms, and another division would give other shares.", "caution": "Some of these results are doubtful; see the notes after them.", "zero_of_the_shifts": "The blank only adds HfO₂ to HfO₂, which should shift nothing, yet its vacuum step lies 0.26 ± 0.05 V from that of the stack with no layer, for an unknown cause. So the zero of these shifts is unsure by about that much, and those from the blank were mostly more negative than the measured ones.", "threshold_shift_of_all_cells_V": {"mean": -0.308, "standard_error": 0.074, "cells": 126, "mean_from_the_stack_with_no_layer": -0.041}, "r2SCAN": {"vacuum_step_hafnia_less_silica_eV": -1.798, "slab_gap_eV": 2.706, "highest_filled_state_shares": {"O": 0.94, "Si": 0.04, "Hf": 0.01, "Nb": 0.0, "Dy": 0.01}, "lowest_empty_state_shares": {"O": 0.32, "Si": 0.0, "Hf": 0.05, "Nb": 0.62, "Dy": 0.01}, "threshold_shift_V": 0.108, "largest_force_left_eV_per_angstrom": 0.085, "dopants": {"Dy": {"effective_coordination_number": 5.13, "oxygen_bond_angstrom": 2.261, "share_of_its_oxygens_on_Si": 0.47, "share_of_its_oxygens_on_Hf": 0.53}, "Nb": {"effective_coordination_number": 5.58, "oxygen_bond_angstrom": 1.976, "share_of_its_oxygens_on_Si": 0.1, "share_of_its_oxygens_on_Hf": 0.8}}, "Si_O_Si_bridges": 41, "oxygens_on_one_Si": 14, "O_O_bonds": 0}, "structure_from_the_learned_potentials": {"cell_angstrom": [10.5, 10.5, 29.0], "elements": "O O O O O O O O O Si O O Si Si O Si Si Si O O O O O O O Si O O O O O Si O O O O O O O O O O Si Si Si O Si O O O Si O O O Si Si O O Si Si Si O Si O Si Si O O Si O Si Si O Hf O O O O O O O Hf Hf O O O Hf Hf O Hf O O O Hf Hf O Hf O O O Hf O O O O O O Hf O O O O Hf O O Hf O Hf Hf O O O O Hf O Hf O O O O O Hf O Hf Hf O Hf Hf O Hf O Hf O O O Nb O Nb O O O O Dy O Dy O O Dy O O Nb O O O Dy O Nb O", "tags": "100100010010101110101101110110001101111000110010000000101110111110110000222121121221112121122211111112121211212221111122122112111222221221222122111111111111111111111111", "positions_angstrom": [[0.82, 0.606, 9.949], [7.977, 2.748, 6.631], [0.426, 9.484, 7.213], [2.121, 7.303, 11.939], [2.584, 2.646, 5.503], [4.185, 0.449, 5.964], [9.515, 9.741, 5.026], [1.756, 5.686, 9.725], [2.039, 4.202, 7.529], [7.746, 1.691, 7.826], [10.484, 9.445, 12.067], [6.371, 1.012, 7.369], [2.23, 0.773, 9.207], [0.568, 9.525, 5.586], [5.507, 3.343, 14.048], [5.285, 4.936, 9.437], [1.648, 5.868, 11.307], [9.56, 9.828, 8.001], [5.207, 0.698, 9.787], [1.297, 8.131, 5.089], [8.638, 5.942, 9.968], [3.031, 9.871, 9.338], [8.597, 4.931, 5.389], [8.266, 5.532, 12.513], [7.579, 2.183, 9.36], [3.903, 0.011, 16.275], [0.085, 3.268, 6.001], [5.283, 9.655, 16.329], [5.674, 6.042, 10.547], [8.351, 9.051, 7.245], [9.152, 0.88, 7.831], [5.559, 10.349, 6.622], [2.93, 2.021, 9.933], [9.248, 3.477, 10.872], [2.138, 6.81, 7.265], [0.094, 5.654, 11.665], [9.586, 9.317, 9.548], [4.362, 1.719, 12.045], [0.667, 5.971, 16.81], [9.245, 4.48, 7.973], [2.243, 1.184, 7.655], [7.773, 6.522, 7.34], [9.098, 5.013, 11.283], [5.665, 7.452, 11.372], [9.147, 3.828, 6.465], [1.614, 5.299, 5.206], [4.464, 1.988, 10.487], [8.038, 7.598, 5.004], [1.598, 0.23, 5.253], [6.657, 4.666, 8.6], [1.607, 3.85, 6.011], [4.051, 5.562, 8.523], [10.165, 6.702, 6.369], [6.602, 9.758, 5.482], [8.224, 2.21, 10.848], [1.216, 6.734, 5.93], [9.285, 0.947, 17.976], [4.685, 7.117, 12.647], [4.652, 9.716, 9.355], [2.69, 1.112, 6.086], [7.232, 4.788, 16.493], [2.769, 5.052, 12.291], [10.17, 10.299, 10.742], [4.986, 8.546, 10.382], [3.215, 6.602, 12.986], [8.066, 5.465, 8.521], [4.969, 3.49, 10.1], [9.029, 0.857, 11.139], [8.619, 6.443, 5.967], [5.19, 9.317, 7.854], [2.451, 5.576, 8.277], [8.099, 9.102, 5.633], [5.504, 3.963, 22.179], [4.034, 7.464, 23.566], [2.738, 2.217, 23.942], [1.58, 5.641, 20.278], [5.18, 9.213, 23.992], [9.46, 2.178, 20.11], [1.448, 1.438, 13.75], [8.033, 3.965, 21.989], [6.753, 7.519, 18.404], [6.62, 5.713, 22.47], [1.369, 2.217, 22.467], [7.473, 3.352, 15.841], [1.671, 9.149, 20.346], [8.415, 5.793, 16.068], [1.371, 9.215, 22.464], [3.164, 3.901, 19.895], [10.432, 2.213, 23.993], [8.041, 0.565, 19.79], [4.176, 5.72, 20.081], [2.739, 9.218, 23.939], [2.737, 5.72, 23.94], [4.034, 0.464, 23.569], [2.781, 3.206, 16.744], [6.974, 2.28, 20.301], [3.132, 7.492, 19.943], [2.057, 3.787, 15.046], [3.761, 1.624, 15.898], [9.775, 3.985, 18.444], [9.659, 7.29, 16.138], [2.784, 7.465, 21.982], [6.868, 9.289, 20.289], [5.178, 5.713, 23.992], [10.008, 7.904, 14.294], [7.988, 5.716, 23.946], [1.246, 0.488, 18.673], [0.264, 2.498, 14.854], [0.254, 3.966, 22.18], [6.862, 5.701, 20.312], [0.255, 7.466, 22.179], [10.432, 9.215, 23.992], [9.284, 7.465, 23.572], [4.234, 9.229, 20.015], [1.683, 3.862, 18.462], [5.524, 5.765, 18.448], [9.833, 0.67, 15.339], [0.438, 9.11, 18.648], [4.032, 3.963, 23.57], [8.034, 0.465, 21.987], [7.194, 4.474, 18.153], [7.99, 2.217, 23.947], [8.035, 7.464, 21.988], [5.534, 9.199, 18.359], [4.071, 4.249, 17.975], [6.621, 2.216, 22.472], [6.938, 0.219, 18.064], [0.653, 8.793, 16.596], [9.632, 7.344, 18.323], [2.783, 0.466, 21.983], [5.506, 0.466, 22.18], [9.286, 0.464, 23.57], [0.255, 0.465, 22.176], [1.369, 5.717, 22.466], [8.15, 7.524, 19.86], [5.18, 2.214, 23.996], [6.622, 9.215, 22.469], [2.991, 0.454, 19.847], [5.508, 7.464, 22.179], [9.284, 3.964, 23.573], [7.989, 9.218, 23.945], [8.174, 3.974, 19.88], [2.781, 3.966, 21.985], [10.431, 5.716, 23.994], [9.404, 5.756, 20.098], [0.329, 5.662, 18.735], [8.374, 9.0, 16.335], [7.194, 2.616, 14.014], [7.037, 8.052, 11.898], [2.817, 9.652, 15.411], [4.037, 2.125, 19.769], [7.183, 2.374, 12.069], [9.007, 7.611, 12.385], [3.652, 10.408, 17.922], [2.604, 7.558, 16.425], [9.332, 9.341, 19.821], [7.175, 0.91, 14.893], [0.795, 9.807, 14.304], [1.679, 7.424, 18.559], [0.917, 2.279, 16.814], [8.202, 0.273, 16.4], [1.574, 2.263, 20.336], [2.833, 6.716, 14.509], [4.228, 7.444, 18.057], [3.452, 2.809, 13.51], [5.816, 5.558, 16.44], [0.32, 2.239, 18.768], [9.144, 3.02, 13.897]]}, "structure_after_r2SCAN": {"cell_angstrom": [10.5, 10.5, 29.0], "elements": "O O O O O O O O O Si O O Si Si O Si Si Si O O O O O O O Si O O O O O Si O O O O O O O O O O Si Si Si O Si O O O Si O O O Si Si O O Si Si Si O Si O Si Si O O Si O Si Si O Hf O O O O O O O Hf Hf O O O Hf Hf O Hf O O O Hf Hf O Hf O O O Hf O O O O O O Hf O O O O Hf O O Hf O Hf Hf O O O O Hf O Hf O O O O O Hf O Hf Hf O Hf Hf O Hf O Hf O O O Nb O Nb O O O O Dy O Dy O O Dy O O Nb O O O Dy O Nb O", "tags": "100100010010101110101101110110001101111000110010000000101110111110110000222121121221112121122211111112121211212221111122122112111222221221222122111111111111111111111111", "positions_angstrom": [[0.749, 0.743, 9.858], [7.977, 2.748, 6.631], [0.426, 9.484, 7.213], [2.07, 7.457, 11.755], [2.584, 2.646, 5.503], [4.185, 0.449, 5.964], [9.515, 9.741, 5.026], [1.696, 5.675, 9.695], [2.039, 4.202, 7.529], [7.746, 1.691, 7.826], [10.493, 9.636, 12.017], [6.371, 1.012, 7.369], [2.209, 0.822, 9.203], [0.568, 9.525, 5.586], [5.231, 3.906, 13.711], [5.278, 4.932, 9.44], [1.581, 5.989, 11.247], [9.56, 9.828, 8.001], [5.162, 0.682, 9.868], [1.297, 8.131, 5.089], [8.633, 6.036, 9.926], [2.978, 9.908, 9.343], [8.597, 4.931, 5.389], [8.176, 5.746, 12.439], [7.558, 2.229, 9.329], [3.5, 0.509, 16.069], [0.085, 3.268, 6.001], [4.892, 10.189, 16.142], [5.642, 6.022, 10.581], [8.351, 9.051, 7.245], [9.152, 0.88, 7.831], [5.559, 10.349, 6.622], [2.909, 2.043, 9.962], [9.174, 3.601, 10.874], [2.138, 6.81, 7.265], [0.039, 5.777, 11.653], [9.551, 9.382, 9.577], [4.251, 1.824, 12.116], [0.211, 6.526, 16.624], [9.245, 4.48, 7.973], [2.243, 1.184, 7.655], [7.773, 6.522, 7.34], [9.042, 5.141, 11.276], [5.582, 7.475, 11.328], [9.147, 3.828, 6.465], [1.614, 5.299, 5.206], [4.433, 2.002, 10.546], [8.038, 7.598, 5.004], [1.598, 0.23, 5.253], [6.657, 4.666, 8.6], [1.607, 3.85, 6.011], [4.051, 5.562, 8.523], [10.165, 6.702, 6.369], [6.602, 9.758, 5.482], [8.159, 2.328, 10.818], [1.216, 6.734, 5.93], [8.863, 1.495, 17.788], [4.607, 7.219, 12.626], [4.597, 9.725, 9.342], [2.69, 1.112, 6.086], [6.767, 5.279, 16.296], [2.662, 5.229, 12.297], [10.133, 10.458, 10.697], [4.853, 8.484, 10.3], [3.091, 6.834, 12.919], [8.066, 5.465, 8.521], [4.947, 3.488, 10.094], [8.984, 0.99, 11.149], [8.619, 6.443, 5.967], [5.19, 9.317, 7.854], [2.451, 5.576, 8.277], [8.099, 9.102, 5.633], [5.01, 4.551, 21.966], [3.541, 8.052, 23.353], [2.245, 2.805, 23.728], [1.097, 6.189, 20.073], [4.687, 9.801, 23.779], [8.976, 2.753, 19.912], [1.095, 1.849, 13.576], [7.54, 4.553, 21.776], [6.297, 8.087, 18.186], [6.127, 6.301, 22.257], [0.876, 2.804, 22.253], [7.034, 3.839, 15.667], [1.196, 9.728, 20.134], [7.95, 6.3, 15.914], [0.878, 9.803, 22.251], [2.665, 4.518, 19.681], [9.939, 2.801, 23.78], [7.581, 1.14, 19.585], [3.704, 6.31, 19.875], [2.246, 9.806, 23.726], [2.244, 6.308, 23.727], [3.541, 1.051, 23.356], [2.38, 3.683, 16.575], [6.488, 2.85, 20.096], [2.675, 8.089, 19.741], [1.725, 4.222, 14.866], [3.389, 2.113, 15.641], [9.295, 4.544, 18.235], [9.169, 7.807, 15.952], [2.291, 8.053, 21.769], [6.39, 9.865, 20.074], [4.686, 6.301, 23.779], [9.634, 8.305, 14.127], [7.495, 6.304, 23.732], [0.805, 1.052, 18.47], [-0.073, 2.942, 14.662], [-0.24, 4.554, 21.967], [6.38, 6.283, 20.094], [-0.238, 8.054, 21.966], [9.939, 9.803, 23.779], [8.792, 8.053, 23.359], [3.768, 9.82, 19.818], [1.197, 4.431, 18.235], [5.056, 6.34, 18.223], [9.431, 1.153, 15.164], [-0.032, 9.679, 18.432], [3.54, 4.551, 23.357], [7.541, 1.053, 21.774], [6.703, 5.001, 17.958], [7.497, 2.805, 23.734], [7.542, 8.052, 21.774], [5.092, 9.766, 18.158], [3.562, 4.875, 17.752], [6.128, 2.803, 22.259], [6.506, 0.788, 17.859], [0.206, 9.308, 16.396], [9.172, 7.902, 18.141], [2.29, 1.054, 21.77], [5.013, 1.053, 21.966], [8.793, 1.052, 23.357], [-0.238, 1.053, 21.962], [0.876, 6.305, 22.253], [7.677, 8.094, 19.648], [4.687, 2.802, 23.783], [6.129, 9.803, 22.256], [2.526, 1.022, 19.631], [5.015, 8.052, 21.965], [8.791, 4.552, 23.36], [7.496, 9.806, 23.731], [7.693, 4.536, 19.67], [2.288, 4.553, 21.772], [9.938, 6.303, 23.781], [8.923, 6.317, 19.896], [-0.144, 6.217, 18.535], [7.941, 9.53, 16.167], [6.864, 3.097, 13.813], [6.943, 8.163, 11.768], [2.417, 10.105, 15.256], [3.507, 2.728, 19.478], [7.031, 2.54, 11.944], [8.935, 7.813, 12.148], [3.224, 10.987, 17.709], [2.14, 8.017, 16.243], [8.86, 9.909, 19.608], [6.75, 1.408, 14.717], [0.42, 10.252, 14.184], [1.209, 7.984, 18.381], [0.513, 2.787, 16.629], [7.775, 0.809, 16.203], [1.071, 2.861, 20.134], [2.591, 7.104, 14.388], [3.762, 8.028, 17.853], [3.199, 3.102, 13.371], [5.358, 6.062, 16.227], [-0.146, 2.808, 18.57], [8.802, 3.5, 13.775]]}, "notes_on_the_results": {"known_limit": "Where our DFT code holds a lanthanide's 4f shell in the core, it uses pslibrary's PAW files with an added f projector. That projector was set by agreement with VASP, so a repeat in VASP isn't wholly independent. "}, "run_times": ["melt and quench of 2 cells with the learned potential PET-MAD, 64 runs (168 atoms): 1,987 to 5,715 s each on 4 vCPUs (AMD EPYC, Intel Xeon).", "r²SCAN relaxation in our DFT code, 127 runs (168 atoms): 121 to 622 s each on 16 vCPUs (AMD EPYC, Intel Xeon).", "HSE06 single point in our DFT code, 4 runs (168 atoms): 424 to 1,151 s each on 16 vCPUs (AMD EPYC, Intel Xeon)."]}